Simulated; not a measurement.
{"formula": "Ca2Mg5Si8O22F2", "space_group": "C2/m", "property": "electric field gradients and quadrupole couplings", "method": {"name": "r²SCAN", "program": "dft", "known_error": "In our tests on 74 crystals, 83 quadrupole couplings of various elements lay typically 10% from the measured ones, and within 25% four times in five, though small ones can be far off."}, "notes": ["The gradients are for atoms at rest. Vzz is the tensor's principal value of largest size. A coupling is the size of eQVzz/h, for the isotope's tabulated quadrupole moment Q (Stone, IAEA, INDC(NDS)-0833, 2021). A site's number counts its element's sites in the structure's order.", "The remaining notes are on the crystal's structure and ground state.", "The gap in r²SCAN is typically 20 to 30% too narrow, by our tests."], "caution": "Some of these results are doubtful; see the notes after them.", "structure": {"cell": {"a": 9.82, "b": 17.998, "c": 5.268, "beta": 104.65}, "sites": [["Ca", "4g", 0, 0.2779, 0], ["Mg", "2c", 0, 0, 0.5], ["Mg", "4g", 0, 0.0883, 0], ["Mg", "4h", 0, 0.1762, 0.5], ["Si", "8j", 0.2111, 0.3289, 0.6957], ["Si", "8j", 0.218, 0.4163, 0.2029], ["O", "4i", 0.3405, 0, 0.7926], ["O", "8j", 0.1124, 0.0848, 0.718], ["O", "8j", 0.1185, 0.1698, 0.2244], ["O", "8j", 0.1354, 0.2512, 0.7081], ["O", "8j", 0.1527, 0.3647, 0.3989], ["O", "8j", 0.1551, 0.3807, 0.9117], ["F", "4i", 0.1017, 0, 0.2121]], "relaxed_in": "r²SCAN", "starting_structure": "a measured one from the Crystallography Open Database"}, "values": {"sites": {"Ca": {"Vzz_1e21_V_per_m2": 4.53, "asymmetry": 0.93, "isotope": "43Ca", "quadrupole_coupling_size_MHz": 4.47, "highest_NQR_line_MHz": 0.868}, "Mg1": {"Vzz_1e21_V_per_m2": 1.18, "asymmetry": 0.24, "Vzz_axis": "at 33° to its shortest bond (to F)", "isotope": "25Mg", "quadrupole_coupling_size_MHz": 5.69, "highest_NQR_line_MHz": 1.69}, "Mg2": {"Vzz_1e21_V_per_m2": 0.67, "asymmetry": 0.54, "Vzz_axis": "at 50° to its shortest bond (to O)", "isotope": "25Mg", "quadrupole_coupling_size_MHz": 3.24, "highest_NQR_line_MHz": 0.927}, "Mg3": {"Vzz_1e21_V_per_m2": 0.32, "asymmetry": 0.61, "Vzz_axis": "at 61° to its shortest bond (to O)", "isotope": "25Mg", "quadrupole_coupling_size_MHz": 1.56, "highest_NQR_line_MHz": 0.44}, "Si1": {"Vzz_1e21_V_per_m2": -4.03, "asymmetry": 0.36}, "Si2": {"Vzz_1e21_V_per_m2": 0.98, "asymmetry": 0.78}, "O1": {"Vzz_1e21_V_per_m2": 8.72, "asymmetry": 0.18, "isotope": "17O", "quadrupole_coupling_size_MHz": 5.4, "highest_NQR_line_MHz": 1.61}, "O2": {"Vzz_1e21_V_per_m2": 4.65, "asymmetry": 0.14, "isotope": "17O", "quadrupole_coupling_size_MHz": 2.88, "highest_NQR_line_MHz": 0.86}, "O3": {"Vzz_1e21_V_per_m2": 5.08, "asymmetry": 0.34, "isotope": "17O", "quadrupole_coupling_size_MHz": 3.15, "highest_NQR_line_MHz": 0.924}, "O4": {"Vzz_1e21_V_per_m2": 5.1, "asymmetry": 0.12, "isotope": "17O", "quadrupole_coupling_size_MHz": 3.16, "highest_NQR_line_MHz": 0.945}, "O5": {"Vzz_1e21_V_per_m2": 8.33, "asymmetry": 0.46, "isotope": "17O", "quadrupole_coupling_size_MHz": 5.16, "highest_NQR_line_MHz": 1.49}, "O6": {"Vzz_1e21_V_per_m2": 8.38, "asymmetry": 0.24, "isotope": "17O", "quadrupole_coupling_size_MHz": 5.19, "highest_NQR_line_MHz": 1.54}, "F": {"Vzz_1e21_V_per_m2": -2.49, "asymmetry": 0.18}}}, "ground_state": {"method": "r²SCAN", "program": "dft", "energy_above_hull_meV_per_atom": 0, "magnetic_order": "none"}, "notes_on_the_results": {"notes": ["Where the asymmetry is near 1, Vzz's sign and axis say little."]}, "run_times": {"this_property": ["r²SCAN single point with electric field gradients (39 atoms, 105 k-points): 15 s on 16 vCPUs (AMD EPYC)."]}}